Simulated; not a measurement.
{"material": "P4/mmm TiAlN₂(001) [rock salt (100)] on Fd-3m NdMg₂(100)", "family": "joints between two conductors", "design": {"substrate": "NdMg2", "film": "TiAlN2", "fit": 1}, "method": "One abrupt interface between two stoichiometric slabs in vacuum, at 0 K, with the film strained to the substrate. Indices are on the axes of each space group's standard setting. Each crystal was relaxed beforehand in r²SCAN+rVV10 in VASP. The learned potential PET-MAD ranked its faces and endings, and with D3 chose the arrangement, and but for magnetic metals and some other magnets set the film's thinning and inner displacements and each slab's far face, which DFT holds as they are. r²SCAN+rVV10 in our DFT code (PAW, 480 eV, dipole correction) relaxed up to 6 Å on each side of the interface, and the same atoms of each slab alone, for up to three pairs of endings. The values are those of the pair with the highest work of separation less the cost of its two cuts, which is the potential's less what the bare slabs gain in DFT.", "check_against_measurements": {"summary": "The works were compared with published values for 30 pairs. The 6 pairs of solid elements, whose values rest on estimated surface energies, were 0.27 J/m² off (root mean square), but the 24 of a metal on a carbide, nitride or boride, mostly measured as liquid drops and then raised by 28% (the median by which the solid metals' calculated surface energies exceed their liquids' measured surface tensions), were 1.3 J/m² too high on average, and their differences hardly beat predicting none (1.15 against 1.26 J/m²). The work functions of 41 faces, nearly all of elements, were 0.31 eV off, and 0.11 eV too low on average. Works between other compounds, and the distance, are unchecked. About a fifth of the library was added after this comparison: most of its magnets, ordered alloys and semimetals, every crystal of over 24 atoms, and those with Pr, Nd or a noble gas.", "properties": {"work of separation": {"bar": "missed, with an error in a change of 1.18 J/m², against a bar of 0.45 and 1.44 for predicting no change", "least_change_taken_as_resolved": "1.45 J/m²"}, "contact potential": {"bar": "missed, with an error in a change of 0.41 eV, against a bar of 0.30 and 0.82 for predicting no change", "least_change_taken_as_resolved": "0.45 eV"}}}, "warnings": ["The 4f electrons of Nd are held in the core, as for a trivalent atom, by pslibrary's PAW files with an added f projector that was set by agreement with VASP.", "TiAlN₂ is a small ordered cell, which stands for a crystal whose mixed atoms are usually disordered.", "Nothing tests whether the two crystals would react, or whether this interface could be grown. Other faces, endings or oxygen contents can give very different values."], "caution": "Some of these results are doubtful; see the notes after them.", "substrate": {"formula": "NdMg2", "space_group": "Fd-3m", "lattice_lengths_A": [8.653, 8.653, 8.653], "face": "(100)", "cells_in_the_ending": 1, "outer_planes_before_relaxing": "Nd, Mg₂ at 1.1 Å, Nd at 2.2 Å", "bare_work_function_eV": 3.12}, "film": {"formula": "TiAlN2", "space_group": "P4/mmm", "lattice_lengths_A": [2.923, 2.923, 4.207], "face": "(001)", "cells_in_the_ending": 1, "outer_planes_before_relaxing": "TiN, AlN at 2.1 Å", "note": "The lattice lengths are the unstrained crystal's, and the bare levels the strained film's.", "bare_work_function_eV": 1.61}, "fit": "9 cells of TiAlN₂(001) on 2 of NdMg₂(100), with [010] along [001], in 74.9 Å² and 144 atoms; the film is strained by −1.3% and −1.3% in the plane and +1.3% along its normal", "values": {"work_of_separation_J_per_m2": 1.57, "shortest_distance_across_A": 2.59, "contact_potential_eV": -1.51}, "standard_errors": {}, "definitions": {"work_of_separation_J_per_m2": "The energy to part the interface into two relaxed slabs, with the film still strained.", "shortest_distance_across_A": "The shortest distance between an atom of the substrate and one of the film.", "contact_potential_eV": "The film's work function less the substrate's, on the bare faces that join."}, "search": ["the learned potential PET-MAD, with D3's dispersion, relaxed 48 placings of 6 pairs of endings, and has a work of separation of 1.37 J/m² for this one", "NdMg₂ ends, before relaxing and in one cell of its face, in Nd, Mg₂ at 1.1 Å, Nd at 2.2 Å", "TiAlN₂ ends, before relaxing and in one cell of its face, in TiN, AlN at 2.1 Å", "TiAlN₂'s indices are on its ordered cell's axes, and its (001) is the (100) face of its parent rock salt", "the potential has no spin, and was given La in place of Nd"], "other_endings": ["in the same DFT with NdMg₂ ending in Mg, Nd at 1.1 Å, Mg₂ at 2.2 Å, which ranks 0.21 J/m² behind: contact potential −1.73 eV and work of separation 1.50 J/m² (its joined cell's furthest atom, of Mg, moved 2.10 Å; less sure, for a rearranged joined cell and a rearranged bare slab)", "in the same DFT with NdMg₂ ending in Mg₂, Nd at 1.1 Å, Mg₂ at 2.2 Å, which ranks 0.41 J/m² behind: contact potential −1.94 eV and work of separation 1.23 J/m² (its joined cell's furthest atom, of Nd, moved 0.59 Å)"], "bonding": "shortest distance across 2.59 Å (N–Mg, the film's atom first); contacts within 1.17 times their covalent radii and 0.7 Å of both atoms' shortest: N–Nd 5.3 per nm² at 2.81–2.82 Å, Ti–Nd 8.0 per nm² at 2.87–3.51 Å, Ti–Mg 13.4 per nm² at 2.99–3.29 Å", "structure": {"cell_A": [[6.119, 6.119, 0.0], [-6.119, 6.119, 0.0], [0.0, 0.0, 38.4]], "symbols": "Mg Mg Nd Mg Mg Nd Mg Mg Nd Mg Mg Nd Mg Mg Nd Mg Mg Nd Mg Mg Nd Mg Mg Nd Mg Mg Nd Mg Mg Nd Mg Mg Nd Mg Mg Nd Al N Ti N Al N Ti N Al N Ti N Al N Ti N Al N Ti N Al N Ti N Al N Ti N Al N Ti N Al N Ti N Al N Ti N Al N Ti N Al N Ti N Al N Ti N Al N Ti N Al N Ti N Al N Ti N Al N Ti N Al N Ti N Al N Ti N Al N Ti N Al N Ti N Al N Ti N Al N Ti N Al N Ti N Al N Ti N Al N Ti N Al N Ti N", "substrate_atoms": 36, "positions_from_the_learned_potential_A": [[1.53, 3.06, 7.03], [-1.54, 9.18, 7.03], [-3.07, 6.11, 8.07], [-0.0, 4.61, 9.11], [-0.01, 1.51, 9.11], [3.05, 3.06, 10.08], [-1.53, 6.12, 11.29], [-4.59, 6.12, 11.28], [-0.0, 9.18, 12.39], [-3.06, 7.65, 13.47], [3.06, 4.59, 13.47], [-0.0, 0.01, 14.7], [1.48, 3.06, 15.52], [-1.48, 9.17, 15.52], [-3.3, 6.11, 17.02], [0.0, 4.69, 17.7], [-0.0, 1.65, 18.23], [-3.08, 9.15, 18.3], [1.53, 9.18, 7.03], [-1.54, 3.06, 7.03], [3.05, 6.11, 8.07], [-0.0, 10.72, 9.11], [-0.01, 7.63, 9.11], [3.05, 9.18, 10.08], [4.59, 6.12, 11.29], [1.53, 6.12, 11.28], [-0.0, 3.06, 12.39], [3.06, 7.65, 13.47], [-3.06, 4.59, 13.47], [0.0, 6.12, 14.51], [1.48, 9.18, 15.52], [-1.48, 3.06, 15.52], [3.3, 6.09, 17.01], [0.0, 10.52, 18.21], [0.0, 7.54, 17.66], [-3.02, 3.05, 18.31], [4.09, 6.04, 31.28], [0.01, 12.15, 31.37], [0.01, 12.15, 29.19], [4.09, 6.03, 29.18], [4.09, 6.03, 27.08], [0.01, 12.15, 27.08], [0.01, 12.15, 24.98], [4.08, 6.03, 24.99], [4.05, 6.04, 22.89], [0.01, 12.15, 22.92], [0.01, 12.15, 20.86], [4.08, 6.03, 20.94], [0.01, 1.96, 31.28], [-4.07, 8.07, 31.37], [-4.07, 8.07, 29.19], [0.01, 1.95, 29.18], [0.01, 1.95, 27.08], [-4.07, 8.07, 27.08], [-4.06, 8.08, 24.98], [0.01, 1.96, 25.0], [0.01, 1.98, 22.89], [-4.07, 8.08, 22.91], [-4.1, 8.01, 20.82], [0.01, 1.93, 20.88], [2.05, 4.0, 31.28], [-2.03, 10.11, 31.37], [-2.03, 10.11, 29.19], [2.05, 3.99, 29.18], [2.05, 3.99, 27.08], [-2.03, 10.11, 27.08], [-2.04, 10.11, 24.98], [2.04, 4.0, 25.0], [2.03, 4.02, 22.82], [-2.04, 10.1, 22.91], [-2.0, 10.17, 20.83], [2.05, 3.99, 20.82], [0.01, 10.11, 31.28], [2.04, 10.11, 31.37], [2.05, 10.11, 29.19], [0.01, 10.11, 29.18], [0.01, 10.11, 27.08], [2.05, 10.11, 27.08], [2.05, 10.11, 24.98], [0.01, 10.11, 25.0], [0.01, 10.09, 22.89], [2.05, 10.1, 22.91], [2.01, 10.17, 20.83], [0.01, 10.13, 20.89], [-4.07, 6.04, 31.28], [-2.03, 6.03, 31.37], [-2.03, 6.03, 29.19], [-4.07, 6.03, 29.18], [-4.07, 6.03, 27.08], [-2.03, 6.03, 27.08], [-2.02, 6.03, 24.97], [-4.06, 6.03, 25.0], [-4.03, 6.04, 22.89], [-2.01, 6.04, 22.88], [-2.03, 6.03, 20.51], [-4.06, 6.03, 20.94], [-2.03, 8.08, 31.28], [0.01, 8.07, 31.37], [0.01, 8.07, 29.19], [-2.03, 8.07, 29.18], [-2.03, 8.07, 27.08], [0.01, 8.07, 27.08], [0.01, 8.06, 24.97], [-2.03, 8.07, 25.0], [-2.01, 8.05, 22.82], [0.01, 8.07, 22.87], [0.01, 8.11, 20.64], [-2.03, 8.08, 20.82], [2.05, 8.08, 31.28], [4.08, 8.07, 31.37], [4.09, 8.07, 29.19], [2.05, 8.07, 29.18], [2.05, 8.07, 27.08], [4.09, 8.07, 27.08], [4.08, 8.08, 24.98], [2.04, 8.07, 25.0], [2.03, 8.05, 22.82], [4.08, 8.08, 22.91], [4.11, 8.01, 20.83], [2.05, 8.08, 20.82], [-2.03, 4.0, 31.28], [0.01, 3.99, 31.37], [0.01, 3.99, 29.19], [-2.03, 3.99, 29.18], [-2.03, 3.99, 27.08], [0.01, 3.99, 27.08], [0.01, 4.0, 24.97], [-2.03, 4.0, 25.0], [-2.01, 4.02, 22.82], [0.01, 4.0, 22.87], [0.01, 3.95, 20.63], [-2.03, 3.99, 20.82], [0.01, 6.04, 31.28], [2.04, 6.03, 31.37], [2.05, 6.03, 29.19], [0.01, 6.03, 29.18], [0.01, 6.03, 27.08], [2.05, 6.03, 27.08], [2.04, 6.03, 24.97], [0.01, 6.03, 25.02], [0.01, 6.03, 22.76], [2.03, 6.03, 22.87], [2.04, 6.03, 20.52], [0.01, 6.03, 20.79]], "relaxed_positions_A": [[1.53, 3.06, 7.03], [-1.54, 9.18, 7.03], [-3.07, 6.11, 8.07], [-0.0, 4.61, 9.11], [-0.01, 1.51, 9.11], [3.05, 3.06, 10.08], [-1.53, 6.12, 11.29], [-4.59, 6.12, 11.28], [0.0, 9.18, 12.39], [-3.06, 7.65, 13.47], [3.06, 4.59, 13.47], [0.0, -0.0, 14.35], [1.48, 3.02, 15.55], [-1.47, 9.2, 15.54], [-3.35, 6.08, 17.1], [0.0, 4.66, 17.7], [0.0, 1.67, 18.29], [-3.06, 9.12, 18.39], [1.53, 9.18, 7.03], [-1.54, 3.06, 7.03], [3.05, 6.11, 8.07], [-0.0, 10.72, 9.11], [-0.01, 7.63, 9.11], [3.05, 9.18, 10.08], [4.59, 6.12, 11.29], [1.53, 6.12, 11.28], [0.0, 3.06, 12.39], [3.06, 7.65, 13.47], [-3.06, 4.59, 13.47], [0.0, 6.11, 14.44], [1.48, 9.2, 15.55], [-1.48, 3.02, 15.54], [3.36, 6.08, 17.1], [0.0, 10.48, 18.28], [0.0, 7.52, 17.67], [-3.05, 3.01, 18.39], [4.08, 6.05, 31.4], [0.0, 12.17, 31.48], [0.01, 12.17, 29.3], [4.08, 6.05, 29.3], [4.08, 6.05, 27.2], [0.01, 12.17, 27.2], [0.01, 12.17, 25.05], [4.08, 6.05, 25.07], [4.03, 6.05, 22.93], [0.01, 12.17, 22.96], [0.01, 12.17, 20.85], [4.06, 6.05, 20.99], [0.01, 1.98, 31.4], [-4.08, 8.09, 31.48], [-4.07, 8.09, 29.3], [0.01, 1.97, 29.3], [0.01, 1.97, 27.2], [-4.07, 8.09, 27.2], [-4.07, 8.1, 25.05], [0.01, 1.98, 25.07], [0.01, 1.99, 22.92], [-4.07, 8.11, 22.96], [-4.1, 8.03, 20.83], [0.01, 1.95, 20.86], [2.04, 4.01, 31.4], [-2.04, 10.13, 31.48], [-2.03, 10.13, 29.3], [2.05, 4.01, 29.3], [2.05, 4.01, 27.2], [-2.03, 10.13, 27.2], [-2.04, 10.12, 25.05], [2.04, 4.02, 25.1], [2.02, 4.05, 22.83], [-2.04, 10.11, 22.96], [-2.0, 10.2, 20.83], [2.05, 4.01, 20.8], [0.01, 10.13, 31.4], [2.04, 10.13, 31.48], [2.05, 10.13, 29.3], [0.01, 10.13, 29.3], [0.01, 10.13, 27.2], [2.05, 10.13, 27.2], [2.05, 10.12, 25.05], [0.01, 10.13, 25.07], [0.01, 10.11, 22.92], [2.05, 10.11, 22.96], [2.01, 10.2, 20.83], [0.01, 10.16, 20.87], [-4.07, 6.05, 31.4], [-2.04, 6.05, 31.48], [-2.03, 6.05, 29.3], [-4.07, 6.05, 29.3], [-4.07, 6.05, 27.2], [-2.03, 6.05, 27.2], [-2.02, 6.05, 25.06], [-4.07, 6.05, 25.07], [-4.02, 6.05, 22.93], [-2.0, 6.05, 22.95], [-2.05, 6.05, 20.36], [-4.05, 6.05, 20.99], [-2.03, 8.09, 31.4], [0.0, 8.09, 31.48], [0.01, 8.09, 29.3], [-2.03, 8.09, 29.3], [-2.03, 8.09, 27.2], [0.01, 8.09, 27.2], [0.01, 8.08, 25.06], [-2.03, 8.09, 25.1], [-2.01, 8.06, 22.83], [0.01, 8.09, 22.91], [0.01, 8.14, 20.59], [-2.04, 8.09, 20.8], [2.04, 8.09, 31.4], [4.08, 8.09, 31.48], [4.08, 8.09, 29.3], [2.05, 8.09, 29.3], [2.05, 8.09, 27.2], [4.08, 8.09, 27.2], [4.08, 8.1, 25.05], [2.04, 8.09, 25.1], [2.02, 8.06, 22.83], [4.08, 8.11, 22.96], [4.12, 8.03, 20.83], [2.05, 8.09, 20.8], [-2.03, 4.01, 31.4], [0.0, 4.01, 31.48], [0.01, 4.01, 29.3], [-2.03, 4.01, 29.3], [-2.03, 4.01, 27.2], [0.01, 4.01, 27.2], [0.01, 4.03, 25.06], [-2.03, 4.02, 25.1], [-2.01, 4.05, 22.83], [0.01, 4.02, 22.91], [0.01, 3.97, 20.6], [-2.04, 4.01, 20.8], [0.01, 6.05, 31.4], [2.04, 6.05, 31.48], [2.05, 6.05, 29.3], [0.01, 6.05, 29.3], [0.01, 6.05, 27.2], [2.05, 6.05, 27.2], [2.03, 6.05, 25.06], [0.01, 6.05, 25.13], [0.01, 6.05, 22.73], [2.01, 6.05, 22.95], [2.06, 6.05, 20.36], [0.01, 6.05, 20.74]], "largest_force_eV_per_A": 0.02}, "notes_on_the_results": {"known_limit": "Under TiAlN₂(001), the ordered cell's planes have unlike shares of its two mixed elements, where a random alloy's are alike. So the bare levels and the values there belong to that ordering and ending, and needn't be the alloy's."}, "run_times": ["structure search with the learned potential PET-MAD and D3 (144 atoms): 282 s on 16 vCPUs (AMD EPYC).", "r²SCAN+rVV10 relaxation of a slab in our DFT code, 7 runs (36 to 144 atoms): 22 to 718 s each on 16 vCPUs (AMD EPYC, Intel Xeon).", "r²SCAN+rVV10 single point of a slab in our DFT code, 7 runs (36 to 144 atoms): 18 to 432 s each on 16 vCPUs (AMD EPYC, Intel Xeon)."]}